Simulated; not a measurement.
{"formula": "Li3V2F8", "space_group": "P2_1/c", "property": "Bader charges", "method": {"name": "r²SCAN+U (U = 1 eV on V), with Bader's analysis of the density", "program": "our DFT code", "known_error": "In our tests on over 100 crystals, our DFT code's and VASP's mean charges of an element differed by 0.01 e in the median, and by about 0.3 e at most, in perchlorates, where our DFT code's match a calculation with all the electrons."}, "notes": ["A Bader charge is not an oxidation state: in a salt it's usually smaller, and in an alloy it also counts how the atoms share the space.", "Our own script averages the atoms' charges, and gives any maximum of the density on a bond between two like atoms of a non-metal or metalloid to those atoms.", "Electrons between the atoms, as in an electride, count as an atom's unless the density has a maximum there.", "The remaining notes are on the crystal's structure and ground state.", "r²SCAN+U can choose the wrong magnetic order, or give one to a crystal that really has none."], "caution": "The crystal's structure or ground state is in some doubt; see the notes after the results.", "structure": {"cell": {"a": 5.614, "b": 5.021, "c": 9.929, "beta": 96.71}, "sites": [["Li", "2a", 0, 0, 0], ["Li", "4e", 0.4624, 0.032, 0.1378], ["V", "4e", 0.1335, 0.0147, 0.3709], ["F", "4e", 0.0622, 0.1879, 0.1873], ["F", "4e", 0.1567, 0.6735, 0.0533], ["F", "4e", 0.2994, 0.1561, 0.9486], ["F", "4e", 0.4143, 0.6401, 0.8025]], "relaxed_in": "r²SCAN+U (U = 1 eV on V)", "starting_structure": "a calculated one from the Alexandria database"}, "values": {"mean_charges_e": {"Li": 0.92, "V": 1.89, "F": -0.82}, "mean_basin_volumes_Å3": {"Li": 3.0, "V": 8.9, "F": 14.0}}, "ground_state": {"method": "r²SCAN+U", "program": "our DFT code", "energy_above_hull_meV_per_atom": 41, "magnetic_order": "ferromagnetic", "kind_of_order_is_decided_in_this_method": false}, "notes_on_the_results": {"notes": ["The remaining notes are on the crystal's structure and ground state.", "The magnetic order is undecided, since the lowest states are too close to rank with confidence.", "The ground state's Fermi level lies about 0.2 eV above a gap of about 0.6 eV, with 2 electrons between them for every 26 atoms, and about 0.2 eV below a gap of about 2.7 eV, with 2 holes between them for every 26 atoms.", "The crystal comes out as a metal with its U, which suits insulators: a U favours moments, and an order of charges or orbitals that would open a gap can be missed."]}, "run_times": {"this_property": ["Our DFT code, r²SCAN+U single point with Bader charges (26 atoms, 384 k-points, spin-polarised): 1.9 min on 16 vCPUs (Intel Xeon)."]}}